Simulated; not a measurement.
{"formula": "CdSnSbP", "space_group": "Cc", "property": "point defect", "of": {"defect": "Li on Cd's site"}, "method": {"name": "DD-RSH-CAM supercell at one k-point, with the atoms held where r²SCAN+rVV10 left them after a search in PBEsol, and corrected for its size", "program": "VASP 6.6.1, with our DFT code for the band gap and the permittivities, and pydefect 0.10.1 for the correction", "known_error": "Four deep acceptors' levels were 0.4 to 1.2 eV deeper than measured."}, "notes": ["Those differ slightly, which adds to the error of any difference between the runs, and can by itself fail a check.", "Charges from +1 to −1 were calculated, in a supercell of 48 atoms whose images lie 11.5 Å apart. There, at one mean-value k-point, away from Γ, VASP relaxed eleven defect structures with PBEsol, and then, with r²SCAN+rVV10, the best at each charge that the defect held. A relaxation stops, often at its first step in the second functional, once it is predicted to gain under 4 meV more in the first or 8 meV in the second, and that gain is counted. One that runs out of steps may have up to 50 meV left. The size correction (after Kumagai and Oba) uses a static permittivity of 13.7 to 14.7 by axis, from our DFT code's perturbation theory with r²SCAN. That functional gives this crystal a direct gap of only 0.31 eV, so the permittivity is a rough one, from a coarse k-mesh that avoids the points of high symmetry.", "Only the nearest neighbours are listed, so longer bonds may be left out.", "A shallow level's depth isn't the hybrid's own, since the model takes its mass and permittivity from the study in r²SCAN."], "caution": "Some of these results are doubtful; see the notes after them.", "values": {"host_band_gap_eV": 0.58, "stable_charges": [0, -1], "transition_levels": [{"charges": "0/-1", "above_valence_band_eV": 0.02, "below_conduction_band_eV": 0.56, "kind": "shallow acceptor"}]}, "structure": {"cell": {"a": 8.801, "b": 8.81, "c": 7.432, "beta": 125.24}, "sites": [["Cd", "4a", 0, 0.1485, 0], ["Sn", "4a", 0.0355, 0.3877, 0.5012], ["Sb", "4a", 0.1457, 0.121, 0.7504], ["P", "4a", 0.1446, 0.3806, 0.251]], "relaxed_in": "r²SCAN+rVV10", "starting_structure": "a calculated one from the Open Quantum Materials Database"}, "ground_state": {"method": "r²SCAN+rVV10", "program": "our DFT code", "energy_above_hull_meV_per_atom": 20, "magnetic_order": "none"}, "notes_on_the_results": {"notes": ["VASP then ran DD-RSH-CAM on two of the defect's structures and on the perfect cell, with the atoms held. Those are the states that were stable in r²SCAN or might become so, and the hybrid hasn't tested any other charge. The valence-band top is the perfect cell's highest level, moved by r²SCAN's step from its k-point to the true top, and the gap of 0.6 eV is DD-RSH-CAM's by our DFT code. These values leave out spin–orbit coupling, which narrows the ground state's gap by 0.07 eV. DD-RSH-CAM's share of exact exchange falls from 100% at short range to 7% at long range, which is the inverse of the crystal's electronic permittivity, and is half way between at 0.4 Å.", "As the Fermi level rises through the gap, the defect's charge goes from 0 to −1. (0/−1) is shallow: no deeper state of its hole was found, and a hydrogen-like model with a calculated band mass of 0.26 free-electron masses binds it by roughly 0.018 eV. No positive state was found to be stable in the gap.", "Counting from the valence-band top, the study from r²SCAN+rVV10's energies, in HSE06's gap of 0.6 eV, has (0/−1) shallow, about 0.018 eV from the valence-band top by a hydrogen-like model.", "At a charge of −1, it has 2 P at 2.45 Å and 2 Sb at 2.72 Å, where Cd had 2 P at 2.56 Å and 2 Sb at 2.82 Å.", "In DD-RSH-CAM some of the charge is in a band at a charge of 0, so that state is left out.", "These further numbers aren't settled. A state at a charge of 0 isn't counted, since some of the charge is in a band. If it is counted, then by DD-RSH-CAM's own states, at 0 and −1, (0/−1) lies 0.06 eV inside the valence band. The energy of so spread a hole depends on the cell. At its one k-point, the perfect crystal's highest filled level lies 0.33 eV below the valence-band top, and the hole gains up to 0.12 eV by exchange with itself.", "The remaining notes are on the crystal's structure and ground state.", "In r²SCAN+rVV10, a gap as narrow as this crystal's is often half the real one, or less."]}, "run_times": {"this_property": ["Our DFT code, r²SCAN DFPT permittivity and Born charges with their ground state (8 atoms, 180 k-points, further k-points of its own for the field's response): 3.2 min on 16 vCPUs (AMD EPYC).", "Our DFT code, RPA@r²SCAN dielectric matrix at one q-point with its ground state (8 atoms, 2 k-points, 982 empty bands, 150 eV screening cutoff): 18 s on 16 vCPUs (AMD EPYC).", "Our DFT code, DD-RSH-CAM single point (8 atoms, 75 k-points): 2.1 min on 16 vCPUs (AMD EPYC).", "Our DFT code, DD-RSH-CAM's screened stand-in single point with band energies, 2 runs (8 atoms, 75 k-points): 3.0 min (bands at 4 k-points) and 3.9 min (bands at 5 k-points) on 16 vCPUs (AMD EPYC).", "Our DFT code, r²SCAN single point, 2 runs (8 atoms): 9 s (36 k-points) and 16 s (180 k-points) on 4 vCPUs (Intel Xeon 6975P-C).", "Our DFT code, r²SCAN single point with band energies, 5 runs (8 atoms): from 8 s (100 k-points, bands at 1 k-point) to 52 s (100 k-points, bands at 177 k-points) on 4 vCPUs, summing to 1.8 min.", "Our DFT code, HSE06 single point with band energies (8 atoms, 75 k-points, bands at 4 k-points): 2.3 min on 16 vCPUs (AMD EPYC).", "Our DFT code, r²SCAN DFPT permittivity and Born charges with their ground state (8 atoms, 32 k-points): 2.9 min on 4 vCPUs (AMD EPYC 9R45).", "Our DFT code, r²SCAN DFPT Γ-point phonons with their ground state (8 atoms, 32 k-points): 21 min on 4 vCPUs (AMD EPYC 9R45).", "pydefect, finite-size charge corrections, 11 runs: 2 to 3 s each on 4 vCPUs, summing to 32 s.", "Its runs, timed or not, include those on the perfect crystal, and the semilocal search for the defect's structures."]}}